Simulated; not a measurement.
{"step": "CH2OH* → CHOH* + H*", "face": "CoAl(110)", "about": "Part of a network of reactions for the thermal atomic layer deposition of CoAl on itself. The slab was cut from the crystal at rev-vdW-DF2's lattice (a = 2.839 Å), and is 6.2 Å thick, with its lowest 50% of atoms held and Al and Co outermost. It's the face that NiAl and RhAl have lowest in rev-vdW-DF2, and its surface energy is 5% above that of CoAl's own lowest, (210), at the middle of the film's range of chemical potentials. In rev-vdW-DF2's tests of this slab with Cl, CO and an adatom, a finer k-mesh than the energies' moved an energy of adsorption by up to 0.02 eV (0.8%), a wider cell (where the site was the same) by 0.006 eV (0.3%), and more held layers by 0.04 eV (1.9%), where the percentages are of those energies' mean size. The clean slab has no moment in rev-vdW-DF2, but r²SCAN+rVV10 has a magnetic state that is 41 meV an atom lower, which isn't used.", "method": "Plane-wave PAW DFT in our DFT code. rev-vdW-DF2 made the structures and vibrations, from starts that learned potentials proposed, and r²SCAN+rVV10, optB88-vdW and RPBE are single points on those structures. optB88-vdW is close kin to rev-vdW-DF2, so their agreement shows little, and RPBE has no dispersion, so it binds large fragments too weakly. A star marks what is adsorbed. Each fragment is alone in its cell on a clean face, where a film that grows is crowded and rough. Energies are electronic, with no zero-point energy unless they say so. The slab is Al32Co32, with its lowest 32 atoms held, in a cell of 0.91 nm² by 22.5 Å, with a dipole correction. Its k-mesh is 2×2 shifted for structures and 3×3 shifted for energies, which are extrapolated from a Gaussian smearing of 0.2 eV. Each energy had a search for lower electronic states. rev-vdW-DF2's also tested for a magnet, and the other methods have spin only where it found one. Wavenumbers are with the slab held still, so by the reduced mass the stretch of a bond to one of its atoms is too low, by up to about half where that atom is much the lighter. Reactants and products are each at their lowest found, and apart, from runs that aren't among those timed here. Atoms count as bonded within 1.22 times the sum of their covalent radii plus 0.1 Å, and hollows of different stacking aren't told apart.", "search": "The learned potential PET-MAD began 18 scans and 40 guesses with the bonds half made, and refined the lowest, which it also tried at 24 other places. Another learned potential climbed from 32 copies of the lowest tops. DFT tried 2 of the lowest paths, and a lower one may exist. Moves between sites and conformers are taken to be faster than the step. One calculator jumped between all these structures, which is the likely cause of any warning on its trajectory's energy.", "known_errors": ["Against 15 barriers of small molecules on Ru, Rh, Ir and NiAl, derived from measurements (three are those of functionals that match molecular beams, one of them RPBE), the mean absolute error was 0.41 eV (46% of the mean size) in rev-vdW-DF2, 0.50 (55%) in r²SCAN+rVV10, 0.35 (39%) in optB88-vdW and 0.16 (18%) in RPBE. On average rev-vdW-DF2 put the 7 from the gas 0.56 eV (77%) too low, the 5 splittings on the surface 0.29 eV (31%) too low and the 3 recombinations 0.28 eV (22%) too high. In rev-vdW-DF2, 29 differences between them of over 0.2 eV (0.87 on average) were 58% off, and 86% had the right sign. So rev-vdW-DF2 missed our pass mark (0.2 eV and 25%, with differences under 50% off and 85% right in sign). RPBE met it. Trends between faces are barely tested. No measured case had a halogen, a precursor or a large ligand, or was on Mo or a silicide.", "A random 162 steps were searched again on PET-MAD alone, about three times as hard and from another seed. In rev-vdW-DF2 its top was over 0.1 eV lower (about 14% of a typical barrier) in 24, and that much higher in 11. Only 10 of the lower ones were converged saddles that lead to the products, and those were at most 0.5 eV lower.", "As a test of the program alone, VASP made r²SCAN+rVV10 single points on the same structures for 1099 steps of smaller fragments without spin. Its barriers differed from our DFT code's by a mean 0.004 eV (0.6% of their mean size), and by at most 0.03."], "outcome": "The top is a saddle that was converged on DFT's forces, with a negative curvature along its mode. DFT relaxations from its two sides gave the structures before and after it. Those could stop at 0.05 eV/Å, so either may be a shelf and no true minimum.", "top_above_the_reactants_eV": {"rev-vdW-DF2": 0.17, "r²SCAN+rVV10": 0.2, "optB88-vdW": 0.2, "RPBE": 0.21, "range": "0.04 eV, 21% of their mean size (0.03 eV without RPBE)"}, "reaction_energy_eV": {"rev-vdW-DF2": -0.32, "r²SCAN+rVV10": -0.28, "optB88-vdW": -0.31, "RPBE": -0.29, "range": "0.04 eV, 13% of their mean size (0.04 eV without RPBE)", "signs": "agree"}, "rates": {"about": "By transition-state theory, at kT/h over the highest in free energy of the top and the two sides, with no tunnelling, diffusion or count of equivalent paths. Where two fragments meet, a constant is per site, and is to be multiplied by both coverages. The adsorbate's atoms vibrate harmonically on a rigid slab, with imaginary modes and those under 50 cm⁻¹ raised to that, which understates the entropy of what is loosely bound.", "°C": [200, 300, 400], "forward": {"rev-vdW-DF2_zero_point_change_to_the_top_eV": -0.11, "rev-vdW-DF2_prefactor_over_the_top_at_300_°C_per_s": "1.0e+13", "log10_rate_constant_per_s": {"rev-vdW-DF2": [12.2, 12.4, 12.6], "r²SCAN+rVV10": [12.0, 12.2, 12.4], "optB88-vdW": [11.9, 12.2, 12.4], "RPBE": [11.9, 12.2, 12.4], "range": [0.3, 0.2, 0.2], "range_without_RPBE": [0.3, 0.2, 0.2]}}, "backward": {"rev-vdW-DF2_zero_point_change_to_the_top_eV": 0.02, "rev-vdW-DF2_prefactor_over_the_top_at_300_°C_per_s": "6.3e+12", "log10_rate_constant_per_s": {"rev-vdW-DF2": [7.3, 8.3, 9.0], "r²SCAN+rVV10": [7.5, 8.4, 9.1], "optB88-vdW": [7.1, 8.2, 8.9], "RPBE": [7.3, 8.3, 9.0], "range": [0.4, 0.2, 0.2], "range_without_RPBE": [0.4, 0.2, 0.2]}}}, "in_rev-vdW-DF2": {"apart": {"CH2OH*": "C to 1 Al and 2 Co; H to 1 Co; O to 1 Al", "CHOH*": "C to 1 Al and 2 Co; O to 1 Al", "H*": "H to 2 Co"}, "along_the_path": {"before": {"eV_against_the_top_on_the_structures_mesh": -0.17, "parting_C1–H3_Å": 1.19, "bonded": "C to 1 Al and 2 Co; H to 1 Co; O to 1 Al"}, "top": {"eV_against_the_top_on_the_structures_mesh": 0.0, "parting_C1–H3_Å": 1.61, "bonded": "C to 1 Al and 2 Co; H to 1 Co; O to 1 Al"}, "after": {"eV_against_the_top_on_the_structures_mesh": -0.48, "parting_C1–H3_Å": 2.83, "bonded": "C to 1 Al and 2 Co; H to 2 Co; O to 1 Al"}}, "at_the_top": {"bonds_to_the_slab_Å": {"C1–Co(s)": [1.94, 1.98], "C1–Al(s)": [2.39], "H3–Co(s)": [1.5], "O4–Al(s)": [1.97]}, "own_bonds_Å": {"C1–H2": 1.1, "C1–O4": 1.55, "O4–H5": 0.98}, "bader_charge_e": -0.74, "bader_charges_e": {"C1": -0.15, "H2": 0.05, "H3": -0.06, "O4": -1.13, "H5": 0.56}, "work_function_eV": {"clean": 5.0, "with_it": 4.46}, "d_band_centre_of_the_bonded_atoms_when_clean_eV": -0.72, "largest_move_of_a_slab_atom_Å": 0.19, "wavenumbers_cm-1": "695i 168 196 341 348 469 539 570 619 927 1041 1236 1932 2964 3537", "structure_Å": "C1 0.00 0.00 1.38; H2 -0.59 0.26 2.27; H3 0.74 1.43 1.43; O4 1.22 -0.76 1.96; H5 0.88 -1.54 2.45; Al(s) 1.65 -1.14 0.08; Co(s) 0.61 1.22 -0.05; Co(s) -0.87 -0.90 -0.10"}}, "run_times": ["a search for a fragment's poses with the learned potential PET-MAD (69 atoms): 152 s on 16 vCPUs (AMD EPYC).", "a search for a step's saddles with the learned potential PET-MAD (69 atoms): 840 s on 16 vCPUs (AMD EPYC).", "rev-vdW-DF2 search for a saddle and its ends in our DFT code, with the learned potential PET-MAD choosing the steps (69 atoms): 555 s on 16 vCPUs (AMD EPYC).", "rev-vdW-DF2 relaxation of a slab in our DFT code (64 atoms): 17 s on 16 vCPUs (AMD EPYC).", "rev-vdW-DF2 single point on a slab in our DFT code, with a search for lower electronic states, 3 runs (64 to 69 atoms): 11 to 331 s each on 16 vCPUs (AMD EPYC).", "r²SCAN+rVV10 single point on a slab in our DFT code, with a search for lower electronic states, 2 runs (64 to 69 atoms): 62 to 103 s each on 16 vCPUs (AMD EPYC).", "optB88-vdW single point on a slab in our DFT code, with a search for lower electronic states, 2 runs (64 to 69 atoms): 23 to 43 s each on 16 vCPUs (AMD EPYC).", "RPBE single point on a slab in our DFT code, with a search for lower electronic states, 2 runs (64 to 69 atoms): 15 to 37 s each on 16 vCPUs (AMD EPYC).", "searches for saddles and their ends with a learned potential, and not DFT (69 atoms): 17 s on one shared H100.", "rev-vdW-DF2 force constants of an adsorbate by finite differences in our DFT code (69 atoms): 319 s on 16 vCPUs (AMD EPYC)."]}